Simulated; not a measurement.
{"formula": "C10H8CuN10", "space_group": "P2_1/c", "property": "relaxed structure and formation energy", "method": {"name": "r²SCAN+rVV10", "program": "dft", "known_error": "On molecular and organic crystals with hydrogen in our tests, none with a Hubbard U, it put 14 formation energies 0.1 eV per atom below their measured enthalpies, and made volumes 5% too small, on average. Its competing phases and elements may have used any of our builds. Put on one zero, their energies agreed within 0.13 meV per atom in nine of ten, but about one magnetic run in fifty ended in another state."}, "notes": ["The hull is built from a list of measured and predicted phases of these elements, in the same method. Most of those were relaxed by a learned potential and then loosely by DFT, which in a few left the potential's cell as it was.", "In our tests the cohesive energies of 22 transition metals missed by 0.4 eV per atom on average, and a compound carries its elements' errors in proportion.", "The formation energy leaves out zero-point energy, which matters with so much hydrogen, and in our tests those of compounds rich in N–H bonds lay 0.06 to 0.19 eV per atom below their measured enthalpies.", "An organic compound can lie far above the hull and still keep, since its bonds change only over high barriers.", "The groups are judged by their atoms' distances, and leave out bonds to metals.", "A label such as C1 counts that element's sites, in the structure's order.", "The formation energy is relative to fcc Cu, graphite, N₂ molecules and H₂ molecules.", "Our list of phases has no other structure of this formula, so none was compared.", "Without a U, the gap in r²SCAN+rVV10 of a compound with moments on an open d shell can be several times too narrow.", "r²SCAN+rVV10 can choose the wrong magnetic order, or give one to a crystal that really has none."], "caution": "Some of these results are doubtful; see the notes after them.", "structure": {"cell": {"a": 10.064, "b": 7.554, "c": 8.908, "beta": 110.32}, "sites": [["Cu", "2a", 0, 0, 0], ["C", "4e", 0.0429, 0.1088, 0.6922], ["C", "4e", 0.2049, 0.1483, 0.5696], ["C", "4e", 0.268, 0.6439, 0.4615], ["C", "4e", 0.2987, 0.5464, 0.7005], ["C", "4e", 0.4081, 0.6656, 0.55], ["N", "4e", -0.0084, 0.0475, 0.7797], ["N", "4e", 0.0851, 0.1841, 0.5874], ["N", "4e", 0.2007, 0.5701, 0.5572], ["N", "4e", 0.3103, 0.1301, 0.5436], ["N", "4e", 0.4249, 0.6026, 0.6998], ["H", "4e", 0.2112, 0.6781, 0.3385], ["H", "4e", 0.2818, 0.0092, 0.3041], ["H", "4e", 0.4819, 0.1022, 0.7039], ["H", "4e", 0.4956, 0.7811, 0.021]], "relaxed_in": "r²SCAN+rVV10", "before_relaxation": {"source": "a measured one from the Crystallography Open Database", "space_group": "P2_1/c", "cell": {"a": 9.202, "b": 7.59, "c": 9.725, "beta": 101.79}, "sites": [["Cu", "2a", 0, 0, 0], ["C", "4e", 0.0605, 0.1148, 0.7078], ["C", "4e", 0.2054, 0.1436, 0.5474], ["C", "4e", 0.2863, 0.6694, 0.4768], ["C", "4e", 0.3058, 0.5457, 0.6766], ["C", "4e", 0.4225, 0.7003, 0.5427], ["N", "4e", 0.0271, 0.0608, 0.808], ["N", "4e", 0.0856, 0.1844, 0.5918], ["N", "4e", 0.2104, 0.5759, 0.5518], ["N", "4e", 0.3095, 0.1204, 0.5011], ["N", "4e", 0.4376, 0.6227, 0.6686], ["H", "4e", 0.2473, 0.7088, 0.3865], ["H", "4e", 0.2848, 0.0159, 0.2529], ["H", "4e", 0.4824, 0.1209, 0.7659], ["H", "4e", 0.4941, 0.7369, 0.0093]]}}, "values": {"formation_energy_eV_per_atom": 0.1, "energy_above_hull_meV_per_atom": 262, "cohesive_energy_eV_per_atom": 5.0, "band_gap_eV": 1.81, "gap_is_direct": false, "least_direct_gap_eV": 1.94, "density_g_per_cm3": 1.74, "volume_Å3_per_atom": 10.95, "magnetic_order": "ferromagnetic", "kind_of_order_is_decided_in_this_method": false, "net_moment_μB_per_formula_unit": 1.0, "covalent_groups_of_non_metals_per_formula_unit": {"C2N3": 2, "C3H4N2": 2}, "dimensions_of_bonding": 2, "is_polar": false, "nearest_neighbours_Å": {"N–H": 1.03, "C–H": 1.08, "C–N": 1.17, "Cu–N": 1.97}, "neighbours": {"Cu": "6 N (2 at 1.97, 2 at 1.98 and 2 at 2.56 Å)", "C1 and C2": "2 N at 1.17 to 1.30 Å (173° apart)", "C3 and C5": "1 H at 1.08 Å, 1 C at 1.37 Å and 1 N at 1.37 to 1.38 Å (C–C–N 106 to 109°)", "C4": "1 H at 1.08 Å and 2 N at 1.33 and 1.34 Å (N–C–N 110°)", "N1": "1 C at 1.17 Å and 1 Cu at 1.97 Å (C–N–Cu 149°)", "N2": "2 C at 1.29 and 1.30 Å (124° apart) and 1 Cu at 2.56 Å", "N3": "2 C at 1.33 and 1.38 Å (107° apart) and 1 Cu at 1.98 Å", "N4": "1 C at 1.17 Å", "N5": "1 H at 1.03 Å and 2 C at 1.34 and 1.37 Å (C–N–C 109°)", "H1, H2 and H4": "1 C at 1.08 Å", "H3": "1 N at 1.03 Å, facing 1 N at 1.83 Å (N–H···N 172°)"}, "lowest_mixture_of_other_formulas": [{"formula": "C3H6N6", "space_group": "P2_1/c", "share_of_atoms": 0.69, "formation_energy_eV_per_atom": -0.23}, {"formula": "C", "share_of_atoms": 0.207}, {"formula": "N2", "space_group": "P4_2/mnm", "share_of_atoms": 0.069, "formation_energy_eV_per_atom": -0.047, "structure_is_from": "the Materials Project"}, {"formula": "Cu", "share_of_atoms": 0.035}], "energy_above_that_mixture_meV_per_atom": 262}, "measured": ["Measured at an unlisted temperature: a = 9.202 Å, b = 7.590 Å, c = 9.725 Å and β = 101.79° (Luo et al., Acta Crystallographica E, 2001; COD 2200553). The relaxed volume is 4.5% smaller. In the measured cell, the relaxed fractional coordinates put the farthest atom 0.62 Å from its measured place."], "notes_on_the_results": {"notes": ["DFT reaches this structure both by itself and after a learned potential has taken the relaxation's first steps. No distortion of lower symmetry was looked for, except any that an order of spins or orbitals brings, so the crystal may be unstable against one.", "The lowest orders that were compared lie within 1 meV per magnetic atom of each other, so in this method the crystal would order only below about 10 K, if at all, unless other pairs of spins couple more strongly.", "Its cell's a ends 9% longer than in the measured structure from which it began, which is beyond the usual error.", "The strongest bonds, judged by their lengths, form layers, and the shortest contact between those is N–H at 1.83 Å. Between atoms other than H it is N–N at 2.85 Å.", "The magnetic order is undecided, since the lowest states are too close to rank with confidence.", "The band gap runs from the top of the valence bands at the zone-boundary point k = (0.5, 0, 0) in the majority spin to the bottom of the conduction bands at the zone-boundary point k = (0, 0, 0.5) in the other. The least direct gap within one spin lies at a point near k = (0.11, 0.34, 0.37). Here k is in the reciprocal axes of the conventional cell."]}, "run_times": {"relaxation_and_ground_state": ["The learned potential PET-MAD, first guess at the structure, which DFT may not use (58 atoms): 24 s on 4 vCPUs (Intel Xeon).", "r²SCAN+rVV10 single point, 16 runs: from 5 s (58 atoms, 18 k-points, light settings) to 66 s (116 atoms, 30 k-points, spin-polarised, light settings) on 16 vCPUs, summing to 5.7 min.", "r²SCAN+rVV10 relaxation, 8 runs (58 atoms, spin-polarised): from 11 s (18 k-points, 2 steps) to 2.3 min (72 k-points, 2 steps) on 16 vCPUs, summing to 5.7 min.", "r²SCAN+rVV10 single point with band energies, 3 runs (58 atoms, 72 k-points, spin-polarised): from 23 s (bands at 15 k-points) to 2.5 min (bands at 66 k-points) on 16 vCPUs, summing to 3.5 min.", "Together these used 4.0 vCPU-hours."]}}